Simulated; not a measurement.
{"reaction": "Ru(acac)2(cod) + H2 → RuH(acac)(cod) + Hacac", "what": "Exchange of acac in bis(acetylacetonato)(1,5-cyclooctadiene)ruthenium with H2, in the gas", "ligands": {"acac": "acetylacetonato", "cod": "1,5-cyclooctadiene"}, "about": "Each species is calculated as one uncharged molecule in vacuum, in its lowest form found, whatever its form in a real solid, liquid or vapour. Molecules are chosen to fill series, and some have never been made.", "method": {"program": "The DFT code, in Gaussian basis sets, with all electrons and scalar relativity (X2C).", "structures": "Shapes, conformers and spins were searched with the learned potential OrbMol-v2. The lowest few of each spin were then relaxed in PBE0-D3(BJ), which also gave the harmonic vibrations. That used x2c-TZVPPall on C and H, and the energies' basis on other atoms.", "energies": "Single points on those structures, each with a search for lower electronic states, in x2c-TZVPPall (quadruple zeta from K on) with added diffuse functions, and with no counterpoise correction. Open shells are unrestricted, and so is a singlet where that lowers it. Each species has the spin that is lowest in ωB97M-V, which is the main method. ωB97M(2) is a double hybrid. Its second-order term can fail badly for a partly filled d shell, above all in the first row.", "thermal_terms": "An ideal gas at 1 bar, of rigid rotors with PBE0-D3(BJ)'s unscaled harmonic vibrations. The entropy of modes under about 100 cm⁻¹ is damped by Grimme's formula. Only one conformer counts, so entropies and free energies of floppy molecules are rough. All the methods share these terms, and the spin–orbit shift.", "charges_and_bond_orders": "Intrinsic charges and spin populations come from the DFT code's own form of intrinsic atomic orbitals, and bond orders are Wiberg–Mayer indices in similar orbitals.", "spin_orbit_coupling": "Its shift is that of self-consistent two-component PBE0, in a triple-zeta basis with spin–orbit core potentials on heavy atoms. A light degenerate radical has its first-order lowering instead, and a free F, Cl or Br atom has its hydride's shift plus that lowering (an atom's from the DFT code's built-in PBE atom)."}, "check_against_measurements": "This reaction counts as unchecked, as the check had too few cases like it. On 30 measured exchange enthalpies (nearly all the mean, per ligand, of replacing all of a centre's halides, methyls or hydrides with HF or water), ωB97M-V is off by a mean of 5 kJ/mol (11%), and passes the marks that were set beforehand.", "check_of_the_search": "Of 139 random reactions that were searched again, with 2.5 times the effort and other random starts, 0 of 263 species and 2 of 32 saddles came out over 4 kJ/mol lower. The largest fall in a barrier was 41 kJ/mol (13%). The reaction enthalpies moved by a mean of 0.1 kJ/mol (0.04%). That leaves out 1 whose repeat hadn't ended.", "products_less_reactants": {"enthalpy_at_298_K_kJ_per_mol": {"ωB97M-V": 77.2, "PBE0-D3(BJ)": 50.2, "r²SCAN-D4": 77.0, "ωB97M(2)": 83.9}, "agreement": "The 4 values agree on its sign. They span 34 kJ/mol, or 44% of ωB97M-V's.", "its_parts_kJ_per_mol": {"ωB97M-V electronic energy": 66.4, "spin–orbit shift": 0.2, "PBE0-D3(BJ) zero-point energy": 17.5, "heating to 298 K": -6.9}, "PBE0-D3(BJ)_entropy_at_298_K_J_per_mol_K": 102, "ωB97M-V_Gibbs_energy_at_1_bar_kJ_per_mol": {"298 K": 47, "500 K": 25, "700 K": 5}, "D3(BJ)_dispersion's_part_of_PBE0's_value_kJ_per_mol": 31.6}, "barrier": {"path": "One step, in the reactant's spin, in which one molecule of the co-reactant binds to the centre, and passes a hydrogen to the leaving ligand's donor atom. No other mechanism was searched, and one may be faster. Oxidative addition followed by reductive elimination, a common path on a centre with d electrons to spare, wasn't searched.", "search": "It's the lowest found in 32 tries with the learned potential OrbMol-v2, refined in ωB97M-V. Only the potential's own saddle, which lies close by, was followed downhill to both sides.", "check_against_measurements": "This kind of step is unchecked, as the check had no such case. A check on 9 measured activation energies (of β-hydride elimination from alkyls of B, Al and Ga, and of the decay of SiH4, Si2H6 and GeH4) missed its marks, as only 5 gave a saddle in PBE0. With ωB97M-V added for such saddles, 9 of the same cases give one, and ωB97M-V is off by a mean of 10 kJ/mol (6.3%), and most on Si2H6, whose saddle lies under its products. Its changes between like molecules are 83% off, and too few are clear for a verdict.", "notes": ["PBE0-D3(BJ) gave no saddle here that could be followed down to both sides, so for this barrier the structures and vibrations of the saddle and the reactants are ωB97M-V's."], "from_the_separate_reactants_to_the_saddle_without_tunnelling": {"enthalpy_at_298_K_kJ_per_mol": {"ωB97M-V": 95.0, "PBE0-D3(BJ)": 76.5, "r²SCAN-D4": 90.3, "ωB97M(2)": 98.0}, "agreement": "The 4 values agree on its sign. They span 22 kJ/mol, or 23% of ωB97M-V's.", "its_parts_kJ_per_mol": {"ωB97M-V electronic energy": 90.0, "spin–orbit shift": 0.1, "ωB97M-V zero-point energy": 11.6, "heating to 298 K": -6.7}, "ωB97M-V_entropy_at_298_K_J_per_mol_K": -109, "ωB97M-V_Gibbs_energy_at_1_bar_kJ_per_mol": {"298 K": 127, "500 K": 151, "700 K": 176}, "D3(BJ)_dispersion's_part_of_PBE0's_value_kJ_per_mol": -5.2}, "saddle_in_ωB97M-V_with_PBE0's_charges_and_orders": {"imaginary_wavenumber_cm⁻¹": 518, "breaking": [{"bond": "H–H", "length_Å": 0.907, "order": 0.46}, {"bond": "Ru–O", "length_Å": 3.252, "order": 0.06}], "forming": [{"bond": "O–H", "length_Å": 1.458, "order": 0.22}, {"bond": "Ru–H", "length_Å": 1.67, "order": 0.35}], "moving_hydrogen's_intrinsic_charge_e": 0.2, "centre's_intrinsic_charge_e": 0.9, "atoms_Å": "Ru 0.000 0.000 0.000; C 0.032 4.362 -0.207; C 0.498 2.941 -0.394; O -0.367 2.069 -0.094; C 1.792 2.719 -0.869; C 2.376 1.464 -1.088; C 3.779 1.398 -1.630; O 1.841 0.342 -0.874; H 0.758 5.088 -0.561; H -0.155 4.529 0.854; H -0.913 4.502 -0.731; H 2.392 3.587 -1.091; H 3.788 0.776 -2.524; H 4.181 2.380 -1.863; H 4.414 0.912 -0.889; C 0.555 -3.175 4.172; C 0.686 -2.017 3.209; O 1.023 -2.318 2.038; C 0.449 -0.717 3.700; C 0.658 0.478 3.009; C 0.631 1.772 3.786; O 0.915 0.617 1.776; H 0.298 -2.859 5.180; H -0.210 -3.856 3.800; H 1.495 -3.724 4.189; H 0.214 -0.633 4.750; H -0.141 2.418 3.364; H 0.449 1.627 4.848; H 1.586 2.279 3.645; C -2.567 0.475 -1.660; C -2.913 0.857 -0.212; C -2.031 0.190 0.817; C -1.721 -1.153 0.825; C -2.280 -2.147 -0.179; C -1.384 -2.361 -1.410; C -0.580 -1.138 -1.791; C -1.100 0.142 -1.872; H -2.830 1.304 -2.316; H -3.172 -0.370 -1.991; H -2.799 1.932 -0.091; H -3.961 0.622 0.000; H -1.896 0.742 1.741; H -1.366 -1.569 1.757; H -3.273 -1.818 -0.483; H -2.421 -3.104 0.324; H -1.988 -2.686 -2.264; H -0.683 -3.170 -1.204; H 0.344 -1.336 -2.321; H -0.527 0.868 -2.439; H 0.576 -1.567 -0.051; H 0.668 -1.548 0.851"}}, "rates": {"method": "Transition-state theory for this one path, with no tunnelling or recrossing, for a free precursor molecule in 100 Pa of the co-reactant. It's capped where the step or its reverse would outrun the collisions of hard spheres 5 Å across. Oxidative addition followed by reductive elimination, a common path on a centre with d electrons to spare, wasn't searched. It's the forward rate alone, in the high-pressure limit, so a small molecule at a reactor's pressure can be far slower, and a surface far faster. The rates aren't checked against measurements, and an error of 10 kJ/mol changes one 8-fold at 300 °C. The methods share their entropies, whose error can be tenfold too, and isn't in the spread.", "200 °C": {"log10_of_the_rate_per_s": {"ωB97M-V": -6.3, "PBE0-D3(BJ)": -4.3, "r²SCAN-D4": -5.8, "ωB97M(2)": -6.7}, "spread_across_methods_in_powers_of_ten": 2.4, "in_ωB97M-V": {"set_by": "the saddle", "ΔH_kJ_per_mol": 92, "log10_of_the_prefactor_of_exp(−ΔH/RT)_per_s": 3.9}}, "300 °C": {"log10_of_the_rate_per_s": {"ωB97M-V": -4.5, "PBE0-D3(BJ)": -2.8, "r²SCAN-D4": -4.1, "ωB97M(2)": -4.8}, "spread_across_methods_in_powers_of_ten": 2.0, "in_ωB97M-V": {"set_by": "the saddle", "ΔH_kJ_per_mol": 91, "log10_of_the_prefactor_of_exp(−ΔH/RT)_per_s": 3.8}}, "400 °C": {"log10_of_the_rate_per_s": {"ωB97M-V": -3.2, "PBE0-D3(BJ)": -1.8, "r²SCAN-D4": -2.9, "ωB97M(2)": -3.5}, "spread_across_methods_in_powers_of_ten": 1.7, "in_ωB97M-V": {"set_by": "the saddle", "ΔH_kJ_per_mol": 90, "log10_of_the_prefactor_of_exp(−ΔH/RT)_per_s": 3.8}}}, "species": [{"species": "Ru(acac)2(cod)", "name": "bis(acetylacetonato)(1,5-cyclooctadiene)ruthenium", "formula": "C18H26O4Ru", "spin": "singlet", "spins_tried": ["singlet", "triplet", "quintet"], "starts_relaxed": {"by the learned potential": 62, "by DFT, until clearly higher": 6}, "in_PBE0-D3(BJ)": {"bonds_to_the_centre": [{"ligand": "acac", "count": 2, "binds": "by 2 of its 2 possible donor atoms", "distances_Å": {"Ru–O": [2.059, 2.071]}, "sum_of_those_bonds'_orders": 0.77, "ligand's_intrinsic_charge_e": -0.47}, {"ligand": "cod", "count": 1, "binds": "by 4 of its 4 possible donor atoms", "distances_Å": {"Ru–C": [2.165, 2.166, 2.168, 2.169]}, "sum_of_those_bonds'_orders": 1.92, "ligand's_intrinsic_charge_e": -0.08}], "angles_degrees": {"O–Ru–O": [80, 89, 90, 165], "O–Ru–cod": [98, 136]}, "centre's_charge_e": {"intrinsic": 1.03, "Bader": 1.27}, "dipole_moment_D": 0.87, "highest_filled_level_eV": -5.57, "orbital_gap_eV": 4.71, "zero_point_energy_kJ_per_mol": 1081.6, "entropy_at_298_K_J_per_mol_K": 667, "strongest_harmonic_infrared_bands_[cm⁻¹,km/mol]": [[1455, 181], [1524, 209], [1573, 577], [1651, 600], [1664, 406]], "atoms_Å": "Ru 0.000 0.000 0.000; C 2.221 3.646 0.763; C 1.841 2.344 0.118; O 0.797 1.809 0.575; C 2.646 1.833 -0.906; C 2.421 0.647 -1.605; C 3.413 0.229 -2.652; O 1.452 -0.153 -1.469; H 3.142 4.058 0.357; H 2.333 3.492 1.838; H 1.411 4.365 0.623; H 3.524 2.402 -1.174; H 2.893 0.057 -3.596; H 4.199 0.967 -2.799; H 3.862 -0.721 -2.353; C 2.814 -1.739 2.805; C 1.577 -1.051 2.305; O 1.501 -0.937 1.053; C 0.632 -0.596 3.231; C -0.565 0.054 2.923; C -1.446 0.511 4.050; O -1.023 0.315 1.775; H 2.838 -1.815 3.890; H 2.870 -2.739 2.371; H 3.691 -1.189 2.459; H 0.850 -0.753 4.277; H -2.451 0.107 3.912; H -1.065 0.211 5.024; H -1.528 1.599 4.016; C -3.036 -0.108 -0.526; C -2.684 -1.396 0.228; C -1.235 -1.780 0.096; C -0.536 -1.787 -1.101; C -1.157 -1.480 -2.447; C -1.024 -0.008 -2.857; C -1.001 0.932 -1.683; C -1.884 0.870 -0.616; H -3.871 0.382 -0.022; H -3.388 -0.339 -1.533; H -2.898 -1.257 1.288; H -3.322 -2.222 -0.112; H -0.832 -2.365 0.918; H 0.393 -2.344 -1.129; H -2.207 -1.778 -2.432; H -0.678 -2.105 -3.203; H -1.833 0.270 -3.543; H -0.093 0.124 -3.409; H -0.476 1.869 -1.846; H -1.964 1.748 0.013"}}, {"species": "H2", "name": "hydrogen", "formula": "H2", "smiles": "[H][H]", "spin": "singlet"}, {"species": "RuH(acac)(cod)", "name": "(acetylacetonato)(1,5-cyclooctadiene)hydridoruthenium", "formula": "C13H20O2Ru", "spin": "singlet", "spins_tried": ["singlet", "triplet", "quintet"], "starts_relaxed": {"by the learned potential": 62, "by DFT, until clearly higher": 7}, "in_PBE0-D3(BJ)": {"bonds_to_the_centre": [{"ligand": "H", "count": 1, "distances_Å": {"Ru–H": 1.532}, "bond_order": 0.87, "relaxed_force_constant_N_per_m": 302, "ligand's_intrinsic_charge_e": 0.0}, {"ligand": "acac", "count": 1, "binds": "by 2 of its 2 possible donor atoms", "distances_Å": {"Ru–O": [2.048, 2.051]}, "sum_of_those_bonds'_orders": 0.73, "ligand's_intrinsic_charge_e": -0.49}, {"ligand": "cod", "count": 1, "binds": "by 4 of its 4 possible donor atoms", "distances_Å": {"Ru–C": [2.119, 2.129, 2.135, 2.151]}, "sum_of_those_bonds'_orders": 2.09, "ligand's_intrinsic_charge_e": -0.24}], "angles_degrees": {"H–Ru–O": [91, 94], "H–Ru–cod": [90], "O–Ru–O": [90], "O–Ru–cod": [134, 135]}, "centre's_charge_e": {"intrinsic": 0.74, "Bader": 0.92}, "dipole_moment_D": 1.38, "highest_filled_level_eV": -5.6, "orbital_gap_eV": 4.4, "zero_point_energy_kJ_per_mol": 802.6, "entropy_at_298_K_J_per_mol_K": 532, "strongest_harmonic_infrared_bands_[cm⁻¹,km/mol]": [[1446, 129], [1472, 98], [1576, 360], [1636, 588], [3015, 102]], "atoms_Å": "Ru 0.000 0.000 0.000; H -0.374 -0.092 -1.483; C -2.796 -3.106 1.112; C -2.269 -1.733 0.815; O -1.035 -1.686 0.531; C -3.143 -0.645 0.878; C -2.805 0.698 0.684; C -3.868 1.745 0.841; O -1.657 1.145 0.388; H -2.627 -3.748 0.245; H -2.232 -3.535 1.942; H -3.855 -3.104 1.359; H -4.172 -0.858 1.129; H -4.829 1.325 1.128; H -3.549 2.471 1.591; H -3.977 2.286 -0.102; C 2.039 -0.507 -2.177; C 2.102 1.016 -2.003; C 1.019 1.553 -1.086; C 1.183 1.734 0.290; C 2.417 1.376 1.081; C 2.972 -0.003 0.715; C 1.866 -0.967 0.339; C 1.461 -1.212 -0.976; H 1.400 -0.741 -3.032; H 3.031 -0.907 -2.420; H 3.080 1.318 -1.623; H 2.007 1.493 -2.981; H 0.275 2.180 -1.565; H 0.544 2.480 0.759; H 3.188 2.149 0.968; H 2.145 1.381 2.141; H 3.688 0.075 -0.105; H 3.531 -0.407 1.562; H 1.656 -1.749 1.066; H 1.003 -2.175 -1.185"}}, {"species": "Hacac", "name": "acetylacetone (enol)", "formula": "C5H8O2", "smiles": "CC(=O)/C=C(/C)O", "spin": "singlet"}], "run_times": ["search over shapes, conformers and spins, with the learned potential OrbMol-v2, 4 runs (2 to 49 atoms): 10 to 1,014 s each on 4 vCPUs (AMD EPYC).", "PBE0-D3(BJ) relaxations and vibrations, in the DFT code (49 atoms): 1,456 s on 32 vCPUs (AMD EPYC).", "single points in four functionals, with PBE0's charges and bond orders, in the DFT code, 3 runs (49 to 51 atoms): 721 to 796 s each on 32 vCPUs (AMD EPYC).", "PBE0-D3(BJ) relaxations and vibrations, in the DFT code, 2 runs (2 to 15 atoms): 3 to 47 s each on 4 vCPUs (AMD EPYC).", "single points in four functionals, with PBE0's charges and bond orders, in the DFT code, 3 runs (2 to 15 atoms): 7 to 66 s each on 4 vCPUs (AMD EPYC).", "PBE0-D3(BJ) relaxations and vibrations, in the DFT code (36 atoms): 2,164 s on 16 vCPUs (AMD EPYC).", "single points in four functionals, with PBE0's charges and bond orders, in the DFT code (36 atoms): 913 s on 16 vCPUs (AMD EPYC).", "PBE0 single points without and with spin–orbit coupling, in the DFT code, 4 runs (36 to 51 atoms): 54 to 149 s each on 16 vCPUs (AMD EPYC).", "PBE0 single points without and with spin–orbit coupling, in the DFT code, 3 runs (2 to 15 atoms): 3 to 7 s each on 4 vCPUs (AMD EPYC).", "search for the saddle point, with the learned potential OrbMol-v2 (51 atoms): 4,680 s on 4 vCPUs (AMD EPYC).", "PBE0-D3(BJ) saddle search and vibrations, in the DFT code (51 atoms): 535 s on 32 vCPUs (AMD EPYC).", "ωB97M-V saddle search, relaxations and vibrations, in the DFT code (51 atoms): 154 s on one H200."]}